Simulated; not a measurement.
{"formula": "V6CrAl2", "space_group": "P-3m1", "property": "magnetic ground state among collinear orders", "method": {"name": "r²SCAN", "program": "dft", "known_error": "On metals of V to Ni other than oxides and halides in our tests, it told rightly whether a magnet has a net moment or is an antiferromagnet in 82 of 96, made strong magnets' net moments 14% too large on average, and gave moments to 13 of 22 that have no magnetic order. Its competing phases and elements may have used any of our builds. Put on one zero, their energies agreed within 0.13 meV per atom in nine of ten, but about one magnetic run in fifty ended in another state."}, "notes": ["The moments are spins alone, and a site's is that within a sphere whose radius is about 0.4 of its atom's shortest bond.", "A label such as V1 counts that element's sites, in the structure's order.", "r²SCAN puts the magnetic metals Cr, Fe and Co too low in energy beside many of their compounds, so one that has been made can seem unstable, most of all where that element is among its competing phases.", "Plain r²SCAN's moments in the antiferromagnetic metals that we tested were about right where the measured ones are large, but 1 to 2 μB too high where those are about 2 μB or less. Plain r²SCAN also gives moments, small or large, to many metals that have no magnetic order."], "caution": "Some of these results are doubtful; see the notes after them.", "structure": {"cell": {"a": 4.262, "c": 7.785}, "sites": [["V", "2c", 0, 0, 0.3138], ["V", "2d", "1/3", "2/3", 0.1027], ["V", "2d", "1/3", "2/3", 0.7793], ["Cr", "1a", 0, 0, 0], ["Al", "2d", "1/3", "2/3", 0.4383]], "relaxed_in": "r²SCAN", "starting_structure": "a calculated one from the Alexandria database"}, "values": {"magnetic_order": "antiferromagnetic", "kind_of_order_is_decided_in_this_method": true, "net_moment_μB_per_formula_unit": 0.0, "site_moments_μB": {"V1": [1.04, -1.04], "V2": [0.62, -0.62], "V3": [0.19, -0.19], "Cr": [1.36, -1.36]}, "list_of_orders": [{"order": "spins opposed in none of the Cr–V1 pairs at 2.42 Å, none of the V1–V3 pairs at 2.53 Å, all of the V2–V3 pairs at 2.58 Å, all at 2.62 Å and none of the V1–V1 pairs at 2.99 Å (0.7 μB on Cr)", "energy_meV_per_magnetic_atom": 0}, {"order": "spins opposed in none of the V1–V3 pairs at 2.53 Å, none of the V2–V3 pairs at 2.58 Å, all at 2.62 Å and all of the V1–V1 pairs at 2.99 Å (no moment on Cr)", "energy_meV_per_magnetic_atom": 1.0}, {"order": "the ground state's order (spins opposed in all of the Cr–V1 pairs at 2.42 Å, 1/3 of the V1–V3 pairs at 2.53 Å, none of the V2–V3 pairs at 2.58 Å, 2/3 at 2.62 Å and all of the V1–V1 pairs at 2.99 Å)", "energy_meV_per_magnetic_atom": 1.7}]}, "ground_state": {"method": "r²SCAN", "program": "dft", "energy_above_hull_meV_per_atom": 159}, "notes_on_the_results": {"notes": ["By their coarse meshes of k-points, the list's energies can be several meV off.", "Spins are opposed in all of the Cr–V1 pairs at 2.44 Å and in 2/3 of the Cr–V2 pairs at 2.59 Å.", "This is the lowest state found from 59 collinear starts. The list's distances and energies, per magnetic atom, are from rougher runs with fewer k-points, on the structure relaxed from parallel spins. With the two compared states relaxed and with the full k-points, this state lies 4.6 meV per magnetic atom below the state that parallel spins led to. The order that is lowest in the list ends 4.6 meV per magnetic atom above this one. Some spins of a parallel start turned over by themselves, so there is no relaxed parallel state to compare with. The list leaves out further states, from +4.3 up. The atoms that count as magnetic here are 2/3 of the V and all of the Cr.", "In its magnetic order, a distortion strains the crystal by up to 2.0% and shifts atoms by up to 0.07 Å, which is averaged out in the structure that is given."]}}